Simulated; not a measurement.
{"material": "amorphous SiO₂/largely crystalline HfO₂ with an oxide layer of 50% Ga and 50% Po", "family": "dipole layers between amorphous silica and largely crystalline hafnia", "design": {"dopant": "Ga", "codopant": "Po", "share": 50}, "added_cations_1e14_per_cm2": {"Ga": 3.63, "Po": 3.63}, "method": "Learned potentials made this structure. NEP89 quenched the two films, and PET-MAD relaxed them, and then, with every mass set to 25 u, melted the middle of the stack at 5000 K, held it at 3200 K for 4.5 ps, cooled it to 1400 K in 9 ps and then to 100 K, and relaxed it. r²SCAN at 500 eV (PAW, Γ point, dipole correction) then relaxed it for up to 12 steps, towards 0.12 eV/Å. Atoms tagged 0 stayed where the potentials put them, and those tagged 2 moved as one body. The undoped stacks' and crystalline oxides' values were calculated beforehand in the DFT code, with the same PAW files. A threshold shift is the vacuum step of a blank, which is the same stack with a layer of HfO₂, less this stack's.", "check_against_measurements": "This method missed its check: for six elements, differences between mean shifts were 0.32 V off, where 0.25 was allowed and predicting no change gives 0.44. That supports a large change's direction, and not its size. The other quantities are unchecked. No measured shift was compared for Ga. No measured shift was compared for Po.", "limits": "There is no silicon channel, gate metal or fixed charge, and the layer was put at the interface by hand. The potentials have no explicit long-range electrostatics. PET-MAD's energies favour large dipoles more than r²SCAN's do, so it probably exaggerates differences between layers. The slab's free faces can set its gap. The melt's height is fixed by an assumed volume for each oxide, which the added thickness mostly repeats.", "note": "This is one small glass. Its step scatters from glass to glass by 0.6 to 1.2 V, depending on the layer, so only the mean of many is a prediction. A state's shares are as the DFT code divides it among the atoms, and another division would give other shares.", "zero_of_the_shifts": "The blank only adds HfO₂ to HfO₂, which should shift nothing, yet its vacuum step lies 0.26 ± 0.05 V from that of the stack with no layer, for an unknown cause. So the zero of these shifts is unsure by about that much, and those from the blank were mostly more negative than the measured ones.", "threshold_shift_of_all_cells_V": {"mean": -0.516, "standard_error": 0.066, "cells": 127, "mean_from_the_stack_with_no_layer": -0.252}, "r2SCAN": {"vacuum_step_hafnia_less_silica_eV": -1.617, "slab_gap_eV": 3.176, "highest_filled_state_shares": {"Si": 0.02, "O": 0.89, "Hf": 0.01, "Ga": 0.01, "Po": 0.07}, "lowest_empty_state_shares": {"Si": 0.02, "O": 0.47, "Hf": 0.02, "Ga": 0.03, "Po": 0.46}, "threshold_shift_V": -0.249, "largest_force_left_eV_per_angstrom": 0.072, "dopants": {"Ga": {"effective_coordination_number": 4.05, "oxygen_bond_angstrom": 1.865, "share_of_its_oxygens_on_Si": 0.44, "share_of_its_oxygens_on_Hf": 0.44}, "Po": {"effective_coordination_number": 3.49, "oxygen_bond_angstrom": 2.079, "share_of_its_oxygens_on_Si": 0.6, "share_of_its_oxygens_on_Hf": 0.27}}, "Si_O_Si_bridges": 39, "oxygens_on_one_Si": 18, "O_O_bonds": 0}, "structure_from_the_learned_potentials": {"cell_angstrom": [10.5, 10.5, 29.0], "elements": "Si O O O O Si O Si O O O O O O O O Si O O O O Si Si O Si Si Si Si O O O O O O O O O Si O O O Si Si O O O Si O Si Si Si Si O O Si O O O O O O O Si Si O O Si Si O Si O O O O O O O Hf O O O O O O Hf Hf Hf Hf Hf Hf Hf O O Hf Hf Hf Hf Hf Hf Hf Hf Hf Hf O O O O O Hf O O O Hf O O Hf O O O O O O O O O O O O O Hf O O Hf O O O O O Hf O O O O O O Ga Po O Po Po O O O O O Po Ga Ga O O O Ga O O O O", "tags": "0000011001100101111111111000100010000001101111100111010010010100111111102211121211121211122221211111122122122111212211122212221222112222111221121111111111111111111111", "positions_angstrom": [[9.438, 1.567, 7.284], [3.667, 6.087, 7.443], [10.252, 8.343, 5.664], [7.912, 2.169, 7.437], [0.241, 3.894, 8.565], [0.852, 7.147, 11.317], [6.952, 1.434, 14.137], [0.986, 3.529, 7.192], [6.335, 0.138, 7.198], [6.792, 5.513, 11.225], [4.81, 10.292, 10.357], [3.45, 8.221, 8.967], [4.907, 9.695, 5.307], [5.905, 1.309, 16.693], [9.073, 8.654, 8.163], [0.954, 9.468, 14.615], [9.96, 6.177, 13.882], [5.679, 1.836, 11.831], [0.929, 5.722, 10.493], [5.279, 4.199, 16.284], [10.16, 8.0, 10.608], [6.28, 6.927, 10.636], [7.07, 1.962, 12.595], [2.256, 7.944, 11.238], [10.22, 4.998, 9.638], [6.342, 1.71, 7.554], [2.511, 9.424, 8.377], [1.383, 8.343, 5.867], [9.02, 9.35, 13.022], [2.467, 2.821, 7.314], [5.47, 8.047, 7.247], [5.261, 2.635, 6.738], [7.627, 3.473, 12.638], [9.355, 0.16, 6.503], [1.267, 4.969, 6.518], [10.402, 2.577, 6.428], [9.43, 6.233, 8.904], [3.481, 10.419, 5.718], [10.253, 1.352, 8.678], [1.793, 10.358, 9.47], [5.399, 6.474, 9.351], [2.72, 5.62, 6.197], [2.667, 2.272, 11.559], [9.154, 4.334, 10.676], [6.01, 1.837, 9.136], [5.454, 5.411, 13.929], [2.408, 8.715, 15.022], [7.583, 8.795, 5.918], [6.082, 9.27, 6.383], [5.081, 1.399, 10.375], [6.067, 5.364, 15.484], [9.041, 7.696, 9.46], [2.229, 6.995, 5.433], [10.412, 0.176, 11.181], [9.071, 9.065, 6.574], [2.196, 9.582, 5.148], [9.87, 1.198, 13.764], [1.453, 8.596, 7.473], [3.56, 4.339, 5.53], [7.567, 7.791, 10.141], [3.37, 10.364, 7.359], [2.75, 0.883, 12.437], [4.518, 7.212, 8.256], [3.714, 2.834, 6.217], [8.11, 1.037, 11.778], [5.274, 7.691, 11.674], [9.391, 0.287, 12.415], [8.098, 4.783, 11.839], [1.269, 2.263, 10.683], [0.653, 0.94, 9.969], [3.734, 2.278, 10.325], [3.457, 1.497, 5.287], [0.26, 9.724, 21.825], [3.764, 1.95, 22.034], [9.529, 7.256, 15.035], [0.876, 0.875, 16.761], [5.768, 6.811, 16.209], [7.262, 0.478, 23.414], [5.458, 3.371, 20.218], [7.258, 9.724, 21.827], [5.69, 9.379, 17.711], [5.527, 5.687, 19.187], [1.977, 3.322, 20.098], [5.51, 6.885, 23.845], [7.244, 4.514, 19.653], [3.762, 0.477, 23.413], [9.188, 2.024, 18.465], [7.135, 9.495, 19.639], [1.914, 7.12, 18.093], [2.011, 8.316, 22.31], [9.011, 3.069, 22.329], [9.009, 4.443, 23.799], [2.012, 1.628, 23.849], [9.097, 7.027, 18.647], [5.511, 8.315, 22.309], [0.126, 9.735, 19.702], [1.962, 2.066, 18.17], [5.364, 1.936, 18.571], [9.278, 4.562, 16.387], [3.692, 4.723, 19.629], [3.918, 9.541, 19.643], [7.26, 5.735, 23.424], [3.76, 5.735, 23.424], [1.934, 5.944, 19.921], [9.01, 6.884, 23.845], [5.509, 9.689, 23.777], [5.514, 8.416, 20.277], [2.009, 4.443, 23.798], [5.512, 3.067, 22.33], [8.993, 8.537, 20.237], [9.119, 3.229, 20.15], [9.104, 5.801, 20.178], [0.26, 5.734, 23.423], [8.096, 5.282, 17.942], [3.759, 4.475, 21.844], [0.262, 0.478, 23.413], [5.683, 0.45, 19.841], [8.648, 0.153, 18.888], [0.114, 5.851, 17.839], [0.26, 4.476, 21.843], [5.51, 4.443, 23.798], [7.261, 4.477, 21.843], [2.965, 5.388, 17.733], [0.261, 1.953, 22.034], [9.014, 9.688, 23.778], [2.01, 6.884, 23.843], [3.238, 10.156, 15.341], [3.761, 7.198, 22.028], [0.26, 7.198, 22.026], [9.011, 8.314, 22.31], [0.489, 1.115, 19.299], [2.588, 2.637, 16.23], [2.013, 3.067, 22.33], [9.012, 1.627, 23.851], [7.26, 7.198, 22.027], [7.263, 1.953, 22.035], [3.396, 0.676, 18.606], [7.246, 2.768, 18.549], [0.338, 4.649, 19.716], [5.514, 1.627, 23.852], [2.012, 9.69, 23.778], [3.79, 7.87, 18.468], [0.159, 8.366, 18.245], [3.756, 9.723, 21.825], [8.281, 10.09, 15.748], [9.572, 9.02, 14.708], [1.715, 1.149, 14.933], [0.649, 6.78, 12.909], [3.554, 5.514, 13.169], [5.987, 10.039, 15.836], [8.783, 5.854, 12.82], [3.792, 3.166, 18.324], [10.351, 4.875, 14.757], [3.267, 7.978, 13.858], [2.735, 5.165, 14.896], [3.777, 9.211, 11.9], [5.535, 7.205, 17.992], [8.534, 1.359, 15.069], [2.839, 3.562, 12.538], [7.297, 7.801, 18.464], [7.637, 4.981, 15.376], [3.475, 4.278, 16.336], [0.217, 3.388, 18.036], [1.988, 8.892, 20.077], [2.121, 7.759, 16.247], [8.937, 2.531, 16.402]]}, "structure_after_r2SCAN": {"cell_angstrom": [10.5, 10.5, 29.0], "elements": "Si O O O O Si O Si O O O O O O O O Si O O O O Si Si O Si Si Si Si O O O O O O O O O Si O O O Si Si O O O Si O Si Si Si Si O O Si O O O O O O O Si Si O O Si Si O Si O O O O O O O Hf O O O O O O Hf Hf Hf Hf Hf Hf Hf O O Hf Hf Hf Hf Hf Hf Hf Hf Hf Hf O O O O O Hf O O O Hf O O Hf O O O O O O O O O O O O O Hf O O Hf O O O O O Hf O O O O O O Ga Po O Po Po O O O O O Po Ga Ga O O O Ga O O O O", "tags": "0000011001100101111111111000100010000001101111100111010010010100111111102211121211121211122221211111122122122111212211122212221222112222111221121111111111111111111111", "positions_angstrom": [[9.438, 1.567, 7.284], [3.667, 6.087, 7.443], [10.252, 8.343, 5.664], [7.912, 2.169, 7.437], [0.241, 3.894, 8.565], [0.84, 7.079, 11.298], [6.914, 1.305, 14.027], [0.986, 3.529, 7.192], [6.335, 0.138, 7.198], [6.796, 5.474, 11.192], [4.777, 10.228, 10.307], [3.45, 8.221, 8.967], [4.907, 9.695, 5.307], [5.936, 1.015, 16.536], [9.073, 8.654, 8.163], [0.946, 9.28, 14.492], [9.986, 6.022, 13.831], [5.627, 1.77, 11.773], [0.906, 5.654, 10.493], [5.358, 3.893, 16.096], [10.16, 7.957, 10.61], [6.298, 6.9, 10.625], [7.037, 1.858, 12.504], [2.245, 7.864, 11.188], [10.193, 4.978, 9.618], [6.342, 1.71, 7.554], [2.511, 9.424, 8.377], [1.383, 8.343, 5.867], [8.965, 9.191, 12.92], [2.467, 2.821, 7.314], [5.47, 8.047, 7.247], [5.261, 2.635, 6.738], [7.618, 3.355, 12.53], [9.355, 0.16, 6.503], [1.267, 4.969, 6.518], [10.402, 2.577, 6.428], [9.43, 6.233, 8.904], [3.481, 10.419, 5.718], [10.253, 1.352, 8.678], [1.802, 10.345, 9.483], [5.392, 6.47, 9.354], [2.72, 5.62, 6.197], [2.674, 2.178, 11.53], [9.117, 4.26, 10.595], [6.003, 1.82, 9.129], [5.528, 5.191, 13.792], [2.409, 8.56, 14.92], [7.583, 8.795, 5.918], [6.082, 9.27, 6.383], [5.044, 1.328, 10.317], [6.158, 5.082, 15.342], [9.042, 7.691, 9.454], [2.229, 6.995, 5.433], [10.371, 0.078, 11.116], [9.071, 9.065, 6.574], [2.196, 9.582, 5.148], [9.827, 1.011, 13.676], [1.453, 8.596, 7.473], [3.56, 4.339, 5.53], [7.571, 7.779, 10.134], [3.37, 10.364, 7.359], [2.786, 0.776, 12.389], [4.518, 7.212, 8.256], [3.714, 2.834, 6.217], [8.047, 0.893, 11.689], [5.31, 7.665, 11.674], [9.326, 0.137, 12.325], [8.082, 4.689, 11.774], [1.231, 2.195, 10.741], [0.634, 0.902, 9.962], [3.683, 2.184, 10.254], [3.457, 1.497, 5.287], [0.334, 9.351, 21.669], [3.838, 1.577, 21.877], [9.525, 7.09, 14.976], [0.901, 0.622, 16.616], [5.845, 6.515, 16.085], [7.337, 0.105, 23.258], [5.522, 3.015, 20.065], [7.332, 9.351, 21.671], [5.783, 9.079, 17.596], [5.611, 5.332, 19.057], [2.059, 2.974, 19.934], [5.584, 6.512, 23.689], [7.328, 4.136, 19.51], [3.836, 0.103, 23.257], [9.278, 1.68, 18.315], [7.208, 9.159, 19.496], [1.991, 6.84, 17.974], [2.085, 7.942, 22.154], [9.085, 2.695, 22.173], [9.083, 4.069, 23.643], [2.086, 1.255, 23.693], [9.168, 6.694, 18.526], [5.585, 7.942, 22.153], [0.185, 9.404, 19.558], [2.042, 1.754, 18.026], [5.421, 1.6, 18.441], [9.38, 4.279, 16.283], [3.765, 4.393, 19.488], [4.001, 9.212, 19.488], [7.334, 5.362, 23.268], [3.834, 5.362, 23.268], [2.004, 5.613, 19.792], [9.084, 6.511, 23.689], [5.583, 9.316, 23.62], [5.592, 8.068, 20.117], [2.083, 4.069, 23.642], [5.586, 2.694, 22.174], [9.061, 8.183, 20.088], [9.195, 2.868, 19.999], [9.184, 5.454, 20.048], [0.334, 5.361, 23.267], [8.177, 4.933, 17.824], [3.833, 4.102, 21.688], [0.336, 0.105, 23.257], [5.746, 0.11, 19.704], [8.738, -0.184, 18.771], [0.195, 5.541, 17.703], [0.334, 4.103, 21.687], [5.584, 4.07, 23.642], [7.335, 4.104, 21.687], [3.046, 5.103, 17.611], [0.335, 1.58, 21.878], [9.088, 9.314, 23.622], [2.084, 6.511, 23.687], [3.229, 10.009, 15.198], [3.835, 6.825, 21.872], [0.334, 6.825, 21.87], [9.085, 7.941, 22.154], [0.581, 0.776, 19.143], [2.595, 2.42, 16.068], [2.087, 2.694, 22.174], [9.086, 1.254, 23.695], [7.334, 6.825, 21.871], [7.337, 1.58, 21.879], [3.472, 0.352, 18.443], [7.321, 2.392, 18.418], [0.418, 4.32, 19.583], [5.588, 1.254, 23.696], [2.086, 9.316, 23.622], [3.892, 7.533, 18.324], [0.21, 8.044, 18.108], [3.83, 9.35, 21.669], [8.255, 9.88, 15.624], [9.577, 8.84, 14.585], [1.71, 0.958, 14.797], [0.662, 6.694, 12.886], [3.629, 5.372, 13.115], [6.038, 9.741, 15.748], [8.812, 5.715, 12.768], [3.87, 2.857, 18.154], [10.432, 4.71, 14.66], [3.286, 7.86, 13.745], [2.832, 5.036, 14.833], [3.758, 9.114, 11.822], [5.622, 6.849, 17.878], [8.47, 1.17, 14.955], [2.916, 3.453, 12.51], [7.376, 7.463, 18.309], [7.732, 4.711, 15.256], [3.56, 4.015, 16.204], [0.287, 3.079, 17.899], [2.062, 8.533, 19.882], [2.187, 7.616, 16.166], [9.003, 2.267, 16.282]]}, "run_times": ["melt and quench of 2 cells with the learned potential PET-MAD, 64 runs (166 atoms): 2,006 to 6,921 s each on 4 vCPUs (AMD EPYC, Intel Xeon).", "r²SCAN relaxation, 128 runs (166 atoms): 451 to 1,874 s each on 16 vCPUs (AMD EPYC, Intel Xeon).", "HSE06 single point, 4 runs (166 atoms): 658 to 1,834 s each on 16 vCPUs (AMD EPYC, Intel Xeon)."]}